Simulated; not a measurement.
{"formula": "AgSeF5", "space_group": "Cc", "property": "Bader charges", "method": {"name": "r²SCAN, with Bader's analysis of the density", "program": "our DFT code", "known_error": "In our tests on over 100 crystals, our DFT code's and VASP's mean charges of an element differed by 0.01 e in the median, and by about 0.3 e at most, in perchlorates, where our DFT code's match a calculation with all the electrons."}, "notes": ["A Bader charge is not an oxidation state: in a salt it's usually smaller, and in an alloy it also counts how the atoms share the space.", "Our own script averages the atoms' charges, and gives any maximum of the density on a bond between two like atoms of a non-metal or metalloid to those atoms.", "The remaining notes are on the crystal's structure and ground state.", "r²SCAN puts Cu's and Ag's filled d levels too high, so such a compound's gap is typically 1 to 2 eV too narrow, and can close."], "caution": "The crystal's structure or ground state is in some doubt; see the notes after the results.", "values": {"mean_charges_e": {"Ag": 0.85, "Se": 2.42, "F": -0.65}, "mean_basin_volumes_Å3": {"Ag": 20.0, "Se": 12.1, "F": 13.7}}, "structure": {"cell": {"a": 7.794, "b": 6.174, "c": 8.667, "beta": 104.75}, "sites": [["Ag", "4a", 0, 0.0406, 0], ["Se", "4a", 0.0019, 0.4643, 0.7516], ["F", "4a", 0.1029, 0.4163, 0.5998], ["F", "4a", 0.0905, 0.2582, 0.2556], ["F", "4a", 0.2174, 0.3666, 0.8802], ["F", "4a", 0.3134, -0.05, 0.082], ["F", "4a", 0.4385, 0.3338, 0.222]], "relaxed_in": "r²SCAN", "starting_structure": "a calculated one from the Alexandria database"}, "ground_state": {"method": "r²SCAN", "program": "our DFT code", "energy_above_hull_meV_per_atom": 9, "magnetic_order": "none"}, "notes_on_the_results": {"notes": ["The remaining notes are on the crystal's structure and ground state.", "The crystal's relaxation moved far from the starting structure.", "The crystal lies 9 meV per atom above another structure of this formula, one built by analogy with a form of TlTeF₅, in space group Pnma."]}, "run_times": {"this_property": ["Our DFT code, r²SCAN single point with Bader charges (14 atoms, 200 k-points): 64 s on 4 vCPUs (Intel Xeon)."]}}